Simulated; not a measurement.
{"formula": "LaNi2Ag3", "space_group": "P6/mmm", "property": "optical response and colour of a metal", "method": {"name": "r²SCAN", "program": "dft", "known_error": "In our tests on 21 metals, its reflectance near 633 nm missed the measured one by 4 percentage points in the median, but by 19 to 28 in copper, TiN and AuAl₂, and in an earlier test by 38 in VN."}, "notes": ["The spectrum is that of independent particles, without local fields or spin–orbit coupling. The free electrons' damping isn't calculated, but taken as 0.1 eV. The transitions between bands are smeared by 0.1 eV, and their lifetimes, which would smooth peaks and dips, are left out.", "A reflectance is a flat surface's at normal incidence, and the colour is that of its mirror reflection in daylight. They and ε are means over polarisations. The film is free-standing and has that mean ε, and the sunlight is AM1.5G. The sphere is far smaller than the wavelength, and a value for a range is a mean over photon energy.", "r²SCAN puts the filled d bands of Ag too high, so any transitions from them begin too low, in a true metal by some tenths of an eV. r²SCAN misplaces the f levels of La, so the transitions from or to them are unreliable.", "The lowest plasmon is taken as the first energy at which ε₁ rises through zero with an ε₂ under 2, or under 5 if that zero is sharp. The strongest peak of energy loss can lie far higher. Over 8 eV ε₁ often grazes zero, so the plasmon can be many eV wide, and another zero could have counted. Its energy hasn't been tested against measurement."], "structure": {"cell": {"a": 5.39, "c": 4.314}, "sites": [["La", "1a", 0, 0, 0], ["Ni", "2c", "1/3", "2/3", 0], ["Ag", "3g", 0.5, 0, 0.5]], "relaxed_in": "r²SCAN", "starting_structure": "a guess, made by putting other elements into another crystal's structure, and relaxing or resizing it with learned potentials"}, "values": {"unscreened_plasma_energy_of_free_electrons_eV": 3.74, "least_unscreened_plasma_energy_over_polarisations_eV": 3.33, "polarisation_of_plasmon_and_onset": "along c", "lowest_plasmon_eV": 9.78, "interband_onset_eV": null, "reflectance_percent": {"450 nm": 57, "550 nm": 59, "633 nm": 63, "650 nm": 62}, "permittivity_at_633_nm": {"ε1": -8.8, "ε2": 18}, "interband_ε2": {"0.5 eV": 122, "0.75 eV": 72, "1 eV": 40, "1.25 eV": 28, "1.5 eV": 20, "2 eV": 17, "3 eV": 9.6, "5 eV": 4.6}, "plasmonic_quality_−ε1/ε2_at_633_nm": 0.48, "colour_CIELAB": {"L*": 81, "a*": 3, "b*": 2, "C*": 4}, "sunlight_absorbed_by_an_opaque_piece_percent": 34, "daylight_through_a_10_nm_film_percent": 29, "width_of_hyperbolic_range_eV": 0.0, "absorption_of_a_small_sphere_in_water_um2_per_um3": {"400 to 700 nm": 20, "700 to 1350 nm": 4.9}, "mean_interband_ε2_from_800_to_2500_nm": 52}, "ground_state": {"method": "r²SCAN", "program": "dft", "energy_above_hull_meV_per_atom": 147, "magnetic_order": "none"}, "notes_on_the_results": {"notes": ["The free electrons' plasma energy is 3.74 eV (3.3 across c and 4.4 along c). The plasmon is given for light polarised along c, where the crystal conducts best. That polarisation's ε₁ first rises through zero at 4.69 eV, but with an ε₂ of 2.6 that is too damped to count as a plasmon. With such a loss a zero counts only if its width is under a fifth of its energy, and this one's width is 1.10 eV. The lowest zero that is sharp, or has little loss, is the plasmon at 9.78 eV.", "Up to 8 eV, the mean ε₂ of the transitions between bands has a local peak of 122 at 0.5 eV. For light polarised along c, the ε₂ of the transitions between bands is already over 1 at 0.3 eV, the lowest energy that is looked at, so no onset is given. A clear window, in which it stays under 1 just above the plasmon, is looked for only where the plasmon lies under 5 eV.", "At 633 nm, by axis, ε is −11 + 20i across c and −3.8 + 15i along c. Depending on the polarisation, it reflects 66% across c and 55% along c, a contrast of 12 points by the unrounded values.", "The absorption of a small sphere of it in water has no strong, clear peak between 0.5 and 5 eV, but rises to 82 μm² per μm³ by 5 eV. The sphere's plasmon needs ε₁ near −3.5 and a small ε₂.", "From 5.56 eV to 7.02 eV, ε₁ is negative for one polarisation and positive for another, and that is the widest of several such stretches. But to count as hyperbolic it has to be larger in size than ε₂ in both, and no such range is 0.05 eV wide. Within that stretch it comes nearest at 6.00 eV, where ε is −1.1 + 3.9i across c and 0.83 + 3.4i along c."]}, "run_times": {"this_property": ["r²SCAN single point with independent-particle optics (6 atoms, 640 k-points, 108 bands, k·p interpolation between the k-points): 86 s on 4 vCPUs (Intel Xeon)."]}}